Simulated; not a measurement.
{"formula": "Ca5Ag2", "space_group": "C2/c", "property": "electric field gradients and quadrupole couplings", "method": {"name": "r²SCAN", "program": "dft", "known_error": "In our tests on 74 crystals, 83 quadrupole couplings of various elements lay typically 10% from the measured ones, and within 25% four times in five, though small ones can be far off."}, "notes": ["The gradients are for atoms at rest. Vzz is the tensor's principal value of largest size. A coupling is the size of eQVzz/h, for the isotope's tabulated quadrupole moment Q (Stone, IAEA, INDC(NDS)-0833, 2021). A site's number counts its element's sites in the structure's order."], "caution": "Some of these results are doubtful; see the notes after them.", "structure": {"cell": {"a": 17.22, "b": 6.956, "c": 7.859, "beta": 97.5}, "sites": [["Ca", "4e", 0, 0.0811, 0.25], ["Ca", "8f", 0.0918, 0.3905, 0.9228], ["Ca", "8f", 0.2188, 0.0808, 0.3134], ["Ag", "8f", 0.1094, 0.2029, 0.5786]], "relaxed_in": "r²SCAN", "starting_structure": "a calculated one from the Alexandria database"}, "values": {"sites": {"Ca1": {"Vzz_1e21_V_per_m2": -0.76, "asymmetry": 0.52, "Vzz_axis": "at 31° to its shortest bond (to Ag)", "isotope": "43Ca", "quadrupole_coupling_size_MHz": 0.747, "highest_NQR_line_MHz": 0.156}, "Ca2": {"Vzz_1e21_V_per_m2": -1.61, "asymmetry": 0.36, "Vzz_axis": "at 26° to its shortest bond (to Ag)", "isotope": "43Ca", "quadrupole_coupling_size_MHz": 1.59, "highest_NQR_line_MHz": 0.336}, "Ca3": {"Vzz_1e21_V_per_m2": 1.54, "asymmetry": 0.84, "Vzz_axis": "at 84° to its shortest bond (to Ag)", "isotope": "43Ca", "quadrupole_coupling_size_MHz": 1.52, "highest_NQR_line_MHz": 0.301}, "Ag": {"Vzz_1e21_V_per_m2": 3.53, "asymmetry": 0.52}}}, "ground_state": {"method": "r²SCAN", "program": "dft", "energy_above_hull_meV_per_atom": 2, "magnetic_order": "none"}, "notes_on_the_results": {"notes": ["At Ag, a coarser mesh of k-points may change the gradient by up to a quarter, or by 0.04 × 10²¹ V/m² where it is small.", "Where the asymmetry is near 1, Vzz's sign and axis say little."]}, "run_times": {"this_property": ["r²SCAN single point with electric field gradients, 2 runs (14 atoms): 12 s (192 k-points) and 27 s (420 k-points) on 16 vCPUs (AMD EPYC)."]}}